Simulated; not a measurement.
{"formula": "CaZnGe", "space_group": "P-6m2", "property": "electric field gradients and quadrupole couplings", "method": {"name": "r²SCAN", "program": "dft", "known_error": "In our tests on 74 crystals, 83 quadrupole couplings of various elements lay typically 10% from the measured ones, and within 25% four times in five, though small ones can be far off."}, "notes": ["The gradients are for atoms at rest. Vzz is the tensor's principal value of largest size. A coupling is the size of eQVzz/h, for the isotope's tabulated quadrupole moment Q (Stone, IAEA, INDC(NDS)-0833, 2021). A site's number counts its element's sites in the structure's order."], "caution": "Some of these results are doubtful; see the notes after them.", "values": {"sites": {"Ca1": {"Vzz_1e21_V_per_m2": -0.65, "asymmetry": 0.0, "isotope": "43Ca", "quadrupole_coupling_size_MHz": 0.638, "highest_NQR_line_MHz": 0.137}, "Ca2": {"Vzz_1e21_V_per_m2": 0.01}, "Zn1": {"Vzz_1e21_V_per_m2": 10.7, "asymmetry": 0.0, "Vzz_axis": "along c", "isotope": "67Zn", "quadrupole_coupling_size_MHz": 31.5, "highest_NQR_line_MHz": 9.46}, "Zn2": {"Vzz_1e21_V_per_m2": 9.84, "asymmetry": 0.0, "Vzz_axis": "along c", "isotope": "67Zn", "quadrupole_coupling_size_MHz": 29.0, "highest_NQR_line_MHz": 8.71}, "Ge1": {"Vzz_1e21_V_per_m2": -1.24, "asymmetry": 0.0, "isotope": "73Ge", "quadrupole_coupling_size_MHz": 5.89, "highest_NQR_line_MHz": 0.982}, "Ge2": {"Vzz_1e21_V_per_m2": null}}}, "structure": {"cell": {"a": 4.229, "c": 12.68}, "sites": [["Ca", "1a", 0, 0, 0], ["Ca", "2g", 0, 0, 0.3347], ["Zn", "1d", "1/3", "2/3", 0.5], ["Zn", "2i", "2/3", "1/3", 0.1663], ["Ge", "1f", "2/3", "1/3", 0.5], ["Ge", "2h", "1/3", "2/3", 0.1718]], "relaxed_in": "r²SCAN", "starting_structure": "a calculated one from the Open Quantum Materials Database"}, "ground_state": {"method": "r²SCAN", "program": "dft", "energy_above_hull_meV_per_atom": 19, "magnetic_order": "none"}, "notes_on_the_results": {"notes": ["In 10²¹ V/m², Vzz comes out as −0.3 (asymmetry 0.00) at Ge2. That isn't given as a value, since it changes much with the k-points.", "At Ca1, Ca2 and Ge1, a coarser mesh of k-points may change the gradient by up to a quarter, or by 0.04 × 10²¹ V/m² where it is small.", "At Ca2 the asymmetry comes out as 0.00, and 43Ca's coupling and highest NQR line as 0.012 and 0.003 MHz. Only Vzz is given as a value, and it shows only that the gradient is near zero, since in a metal so small a one may be mostly the k-mesh's noise.", "The remaining notes are on the crystal's structure and ground state.", "The crystal lies 19 meV per atom above another structure of this formula, one from the Materials Project in space group P6_3/mmc."]}, "run_times": {"this_property": ["r²SCAN single point with electric field gradients (9 atoms, 2,527 k-points): 12 s on 16 vCPUs (AMD EPYC).", "r²SCAN single point with electric field gradients (9 atoms, 1,125 k-points): 27 s on 4 vCPUs (AMD EPYC).", "Together these used 5.0 vCPU-minutes."]}}